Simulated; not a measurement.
{"formula": "HfGa2Ge", "space_group": "I4/mmm", "property": "plasma frequency and Fermi velocity", "method": {"name": "r²SCAN", "program": "The DFT code and BoltzTraP2 26.3.1", "known_error": "In our tests on 28 metals, its plasma frequencies missed the measured ones by 13% in the median and were mostly too high, most of all in the magnets Fe and FeSn, at 1.7 and 2.6 times the measured."}, "notes": ["BoltzTraP2 interpolated the bands from 712 irreducible k-points. The sums over the Fermi surface are at 300 K, without spin–orbit coupling. The plasma frequency is Drude's, unscreened. All electrons are taken to have one mean free path λ, which isn't calculated. Correlations that make electrons heavier are left out."], "values": {"plasma_frequency_eV": 6.49, "rms_fermi_velocity_1e5_m_per_s": 6.91, "resistivity_times_mean_free_path_1e-16_ohm_m2": 8.82, "lowest_plasma_frequency_eV": 6.24, "highest_plasma_frequency_eV": 6.96, "resistivity_times_mean_free_path_along_best_axis_1e-16_ohm_m2": 7.32, "resistivity_times_mean_free_path_along_worst_axis_1e-16_ohm_m2": 9.82}, "structure": {"cell": {"a": 3.839, "c": 9.264}, "sites": [["Hf", "2a", 0, 0, 0], ["Ga", "4d", 0, 0.5, 0.25], ["Ge", "2b", 0, 0, 0.5]], "relaxed_in": "r²SCAN", "starting_structure": "a calculated one from the Alexandria database"}, "ground_state": {"method": "r²SCAN", "program": "dft", "energy_above_hull_meV_per_atom": 98, "magnetic_order": "none"}, "notes_on_the_results": {"notes": ["The plasma frequency is 6.24 eV in the ab plane and 6.96 along c, with a root mean square of 6.49. On their own k-mesh, these sums have 0.58 states per eV and atom at the Fermi level.", "The resistivity times λ is 9.82 × 10⁻¹⁶ Ω m² in the ab plane and 7.32 along c, with a harmonic mean of 8.82."]}, "run_times": {"this_property": ["r²SCAN single point with band energies, 5 runs (4 atoms, 600 k-points): from 9 s (bands at 108 k-points) to 15 s (bands at 320 k-points) on 4 vCPUs (AMD EPYC), summing to 63 s.", "BoltzTraP2, band interpolation and Boltzmann transport, 3 runs (4 atoms, 4 bands): from 10 s (108 irreducible k-points) to 12 s (712 irreducible k-points) on 4 vCPUs (AMD EPYC), summing to 32 s.", "Together these used 6.3 vCPU-minutes."]}}